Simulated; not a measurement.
{"formula": "KAg3Te2", "space_group": "C2/m", "property": "lattice thermal conductivity", "of": {"temperature_K": 300}, "method": {"name": "harmonic phonons by finite displacements in r²SCAN+rVV10", "program": "Our DFT code for the forces and phonopy 4.13 for the interpolation, with our own scripts for the force constants and sums", "known_error": "In our tests of r²SCAN, 11 of 136 crystals with a measured structure had an imaginary mode, and in 7 crystals whose lowest mode was at 20i to 73i cm⁻¹, VASP's lay within 9 cm⁻¹ of it."}, "notes": ["Wavevectors q are in the reciprocal axes of the conventional cell.", "The values leave out spin–orbit coupling.", "The remaining notes are on the crystal's structure and ground state.", "r²SCAN+rVV10 puts Cu's and Ag's filled d levels too high, so such a compound's gap is typically 0.6 to 1.1 eV too narrow, and can close."], "caution": "Some of these results are doubtful; see the notes after them.", "structure": {"cell": {"a": 17.296, "b": 4.528, "c": 9.074, "beta": 113.85}, "sites": [["K", "4i", 0.1337, 0, 0.0481], ["Ag", "4i", 0.0618, 0, 0.414], ["Ag", "4i", 0.3078, 0, 0.5405], ["Ag", "4i", 0.4129, 0, 0.3707], ["Te", "4i", 0.206, 0, 0.7134], ["Te", "4i", 0.4806, 0, 0.7848]], "relaxed_in": "r²SCAN+rVV10", "starting_structure": "a calculated one from the Materials Project"}, "values": {"conductivity_W_per_m_K": null}, "ground_state": {"method": "r²SCAN+rVV10", "program": "our DFT code", "energy_above_hull_meV_per_atom": 0, "magnetic_order": "none"}, "notes_on_the_results": {"notes": ["No conductivity was calculated, since the Boltzmann equation needs every phonon to be real.", "There are imaginary modes at 3 of the 6 wavevectors that were calculated. The lowest calculated mode is 11i cm⁻¹ at q = (1, 0, 1/2). It has 53% of its kinetic energy on Ag and 42% on Te, and moves the atoms mostly along b. Ag moves furthest. So the crystal would probably distort at 0 K, unless zero-point motion prevents it. Heat can make such a structure stable, which harmonic phonons can't show.", "The remaining notes are on the crystal's structure and ground state.", "Learned potentials relaxed some other structures of this formula and put them higher, and DFT didn't calculate them, so one may still be lower."]}, "run_times": {"this_property": ["Our DFT code, r²SCAN+rVV10 single point, 97 runs: from 32 s (12 atoms, 192 k-points) to 2.7 min (24 atoms, 96 k-points) on 16 vCPUs (Intel Xeon), summing to 2.6 h.", "Our DFT code, r²SCAN DFPT permittivity and Born charges with their ground state (12 atoms, 135 k-points, further k-points of its own for the field's response): 7.9 min on 4 vCPUs (Intel Xeon 6975P-C).", "phonopy, phonon spectrum and thermal properties from given force constants (12 atoms): 5 s on 4 vCPUs (AMD EPYC).", "phonopy, phonon density of states from given force constants (12 atoms): 3 s on 4 vCPUs (AMD EPYC).", "Together these used 42 vCPU-hours."]}}